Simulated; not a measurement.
{"molecule": "PbBr3", "what": "The cross section and rate for the ionisation of lead tribromide by electrons, with its polarisability, in the gas", "formula": "Br3Pb", "about": "Each species is calculated as one molecule in vacuum, in its lowest form found. Molecules are chosen to fill series, and some have never been made.", "series": ["The ions of MBr3, in the gas", "The ions of PbX3, in the gas", "The ions of PbBrₙ, in the gas"], "method": {"structure": "The lowest form found of the neutral, a doublet, from starts that the learned potential OrbMol-v2 proposed. It was relaxed in ωB97X-D3(BJ), in PySCF.", "cross_section": "The binary-encounter-Bethe (BEB) model of Kim and Rudd (Phys. Rev. A 50, 3954), a formula with no fitted constant, on the binding and kinetic energies of Hartree–Fock orbitals from PySCF 2.15.1. Those are in def2-TZVP. The level with the largest share (90%) of the orbital that ωB97X-D3(BJ)'s ion lacks is moved to ωB97M-V's vertical ionisation energy, as is any that lies above that, and the others keep Hartree–Fock's energies, which are often too deep. The rates depend strongly on those levels, so they're rougher than the peak. It's the total over all the ions that a collision gives, but leaves out excitation followed by autoionisation. Orbitals of like energies are listed together. Atoms beyond Ne have that basis uncontracted, and SBKJC core potentials, after Huo and Kim (Chem. Phys. Lett. 319, 576). Ionisation from those cores is left out. Pb's 5d shell would add 13% to PbF2's peak.", "on_G₀W₀'s_levels": "The same sum, on ωB97X-D3(BJ)'s orbitals in that basis, with their binding energies from PySCF's G₀W₀ (density-fitted, by analytic continuation), and with no level moved. Each estimates a band of the photoelectron spectrum, without spin–orbit coupling, though beyond about 20 eV a real band often breaks up into satellites. Levels that DFT puts deeper than 40 eV only keep DFT's energies, and are marked so. A level's make-up is Löwdin's, in the free atoms' orbitals. Each spin has levels of its own, which only roughly stand for the ion's multiplets.", "dipole_and_polarisability": "ωB97M-V without its VV10 term, in PySCF, with all electrons in x2c-TZVPPall and diffuse functions. The polarisability is the electronic part alone, from the dipole in small static fields."}, "checks_against_measurements": ["On 13 measured peak cross sections of main-group molecules (etchants, CO2 and halides of Si, Ga, Ge and Sn), BEB on Hartree–Fock's levels is off by a mean of 1.54 Å² (20.6%), and it misses the limits that were set beforehand (20% in values, 50% in their differences, and 85% of those with the right sign). Its mean signed error is -9.8%, and its largest is 3.71 Å². Its differences between related molecules are 38% off, and 10 of the 11 that are clearly not zero have the right sign. On those 13, BEB on G₀W₀'s levels is off by 22.7%, and misses the limits too. On 7 more (alcohols, oxides of nitrogen and C2H2), which are too few to judge, the two are off by 12.5% and 20.6%, or 16.1% and 19.5% with a rough value for SiMe4.", "The rates, and the cross sections away from the peak, aren't checked.", "On 240 measured photoelectron bands up to 20 eV, of 50 small closed-shell molecules with no metal (matched in order), G₀W₀ is off by a mean of 0.24 eV (1.6%) and at most 1.0 eV, which passes the limit of 3% that was set beforehand. On 58 measured first bands of closed shells, many with heavy atoms, G₀W₀ is off by a mean of 0.15 eV (1.3%) and at most 0.5 eV, which passes the limit of 3% that was set beforehand. Radicals' aren't checked.", "On 16 measured polarisabilities (of hydrides, halides, three metallocenes and OsO4), ωB97M-V is off by a mean of 0.31 Å³ (3.6%), which passes the limit of 6% that was set beforehand, as do its trends. It had no case like this one, so this counts as unchecked."], "vertical_ionisation_energy_eV": {"ωB97M-V": 9.45, "PBE0-D3(BJ)": 9.36, "r²SCAN-D4": 9.34, "B2GP-PLYP-D3(BJ)": 9.35, "CCSD(T)": 9.27}, "Hartree–Fock_orbitals_[binding_eV,kinetic_eV,electrons]": [[10.1, 17.7, 1, "moved to the ionisation energy"], [11.3, 17.4, 2], [11.6, 18.1, 6], [12.1, 16.8, 3], [12.6, 15.3, 3], [13.6, 16.4, 2], [17.8, 11.4, 1], [18.9, 11.0, 1], [27.5, 13.2, 2], [28.2, 11.8, 1], [28.3, 13.4, 2], [28.8, 12.1, 1]], "BEB_cross_section_Å²": {"10 eV": 0.0563, "12 eV": 0.494, "15 eV": 3.28, "20 eV": 7.42, "30 eV": 12.2, "50 eV": 15.2, "70 eV": 15.2, "100 eV": 14.1, "200 eV": 10.4, "500 eV": 5.78, "1000 eV": 3.42}, "its_peak": {"eV": 60, "Å²": 15.4}, "BEB_rate_coefficient_for_Maxwellian_electrons_m³_per_s": {"kT = 2 eV": {"value": 4.5e-16, "with_the_methods'_highest_and_lowest_ionisation_energies": [4.5e-16, 4.7e-16]}, "kT = 3 eV": {"value": 3.9e-15, "with_the_methods'_highest_and_lowest_ionisation_energies": [3.9e-15, 4e-15]}, "kT = 5 eV": {"value": 2.6e-14, "with_the_methods'_highest_and_lowest_ionisation_energies": [2.6e-14, 2.6e-14]}, "kT = 10 eV": {"value": 1.2e-13, "with_the_methods'_highest_and_lowest_ionisation_energies": [1.2e-13, 1.2e-13]}}, "on_G₀W₀'s_levels": {"G₀W₀_levels_[binding_eV,kinetic_eV,electrons,make-up]": [[9.5, 18.6, 1, "65% Br 4p, 20% Pb 6s"], [10.9, 18.2, 8, "99% Br 4p"], [11.2, 17.5, 2, "99% Br 4p"], [11.4, 15.5, 1, "85% Br 4p"], [11.7, 15.2, 1, "81% Br 4p"], [12.0, 15.4, 2, "79% Br 4p"], [12.6, 16.3, 2, "82% Br 4p"], [16.8, 11.5, 1, "55% Pb 6s, 32% Br 4p"], [17.3, 11.2, 1, "59% Pb 6s, 28% Br 4p"], [23.8, 13.6, 4, "91% Br 4s"], [24.3, 11.9, 2, "84% Br 4s"]], "BEB_cross_section_Å²": {"10 eV": 0.0448, "12 eV": 1.08, "15 eV": 4.46, "20 eV": 9.0, "30 eV": 14.2, "50 eV": 17.2, "70 eV": 17.1, "100 eV": 15.7, "200 eV": 11.5, "500 eV": 6.31, "1000 eV": 3.72}, "its_peak": {"eV": 57, "Å²": 17.3}, "BEB_rate_coefficient_for_Maxwellian_electrons_m³_per_s": {"kT = 2 eV": 6.5e-16, "kT = 3 eV": 5.3e-15, "kT = 5 eV": 3.2e-14, "kT = 10 eV": 1.5e-13}, "agreement": "Its first level, at 9.54 eV, is within 1% of ωB97M-V's vertical ionisation energy without its spin–orbit shift. Its peak is 13% above that on Hartree–Fock's levels, and its rate at kT = 3 eV is 33% above theirs."}, "in_ωB97M-V": {"dipole_moment_D": 2.14, "mean_polarisability_Å³": 18.8}, "atoms_in_ωB97X-D3(BJ)_Å": "Pb 0.000 0.000 0.000; Br 1.880 -1.359 -1.075; Br 0.761 2.432 0.216; Br -0.457 -0.929 2.338", "run_times": ["ωB97X-D3(BJ) relaxations of a neutral species, with its vibrations, and its single points in four functionals and with spin–orbit coupling, and its ions at that structure, its Hartree–Fock orbitals and its dipole in small fields, in PySCF (4 atoms): 619 s on 8 vCPUs (AMD EPYC).", "ωB97X-D3(BJ) single points of a neutral and its cation, with the neutral's Hartree–Fock orbitals and G0W0 levels, in PySCF (4 atoms): 173 s on 4 vCPUs (AMD EPYC)."]}